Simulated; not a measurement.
{"formula": "Ta2FePtSn2", "space_group": "I-42d", "property": "point defect", "of": {"defect": "Sb on Sn's site"}, "method": {"name": "r²SCAN supercell at one k-point, searched from several starting structures in PBEsol, corrected for its size, and set against HSE06's band edges", "program": "VASP 6.6.1, with our DFT code for the band edges and the permittivity, and pydefect 0.10.1 for the correction"}, "notes": ["Charges from +1 to −1 were calculated, in a supercell of 60 atoms whose images lie 11.4 Å apart. There, at one mean-value k-point, away from Γ, VASP relaxed ten defect structures with PBEsol, and then, with r²SCAN, the best at each charge that the defect held. A relaxation stops, often at its first step in the second functional, once it is predicted to gain under 4 meV more in the first or 8 meV in the second, and that gain is counted. One that runs out of steps may have up to 50 meV left. The size correction (after Kumagai and Oba) uses a static permittivity of 31 to 32 by axis.", "Only the nearest neighbours are listed, so longer bonds may be left out. HSE06 may make the gap of a non-magnetic compound of Fe far too wide, as it does pyrite's by over 1 eV, so levels may lie nearer one edge or both than is given. The edges' error also passes into the formation energies of charged states, and of those with a shallow or localised carrier.", "The remaining notes are on the crystal's structure and ground state.", "r²SCAN puts the magnetic metals Cr, Fe and Co too low in energy beside many of their compounds, so one that has been made can seem unstable, most of all where that element is among its competing phases.", "In an intermetallic compound, boride, carbide or silicide of a transition metal, the gap in r²SCAN can be too wide as well as too narrow."], "caution": "The crystal's structure or ground state is in some doubt; see the notes after the results.", "values": {"host_band_gap_eV": 1.4, "stable_charges": [1, 0], "further_charges_may_be_stable": true, "transition_levels": [{"charges": "+1/0", "above_valence_band_eV": 1.4, "below_conduction_band_eV": 0.01, "kind": "shallow donor"}], "formation_energy_with_fermi_level_at_valence_band_top_eV": {"+1": -0.4, "0": 1.0}, "formation_energy_with_fermi_level_in_mid_gap_eV": 0.31, "growth_for_these_energies": {"favours_the_defect": "most", "chemical_potentials_from_elements_at_0_K_eV": {"Sb": -0.32, "Sn": 0.0}, "in_equilibrium_with": ["elemental Sn", "solid Ta₁₃Pt₃ from our own calculations", "solid Ta₄Pt₅Sn₅ from OQMD", "solid TaFeSb (structure by analogy)"]}}, "structure": {"cell": {"a": 6.107, "c": 12.094}, "sites": [["Ta", "8d", 0.2348, 0.25, 0.125], ["Fe", "4a", 0, 0, 0], ["Pt", "4b", 0, 0, 0.5], ["Sn", "8d", 0.7638, 0.25, 0.125]], "relaxed_in": "r²SCAN", "starting_structure": "a calculated one from the Open Quantum Materials Database"}, "ground_state": {"method": "r²SCAN", "program": "our DFT code", "energy_above_hull_meV_per_atom": 9, "magnetic_order": "none"}, "notes_on_the_results": {"notes": ["Aligned by the mean electrostatic potential, HSE06's valence-band top lies 0.26 eV below r²SCAN's, and its conduction-band bottom 0.13 eV above r²SCAN's, whose gap is 1.01 eV with the supercell's settings. These values leave out spin–orbit coupling, which narrows the ground state's gap by 0.05 eV. Unless it is said below, a deep level stays put while those edges move, so its depth changes by that edge's shift.", "The level (+1/0) is shallow: no deeper state of its electron was found by a search that began in PBEsol, and a hydrogen-like model with a calculated band mass of 0.34 free-electron masses binds it by under 0.01 eV.", "At a charge of +1, it has 2 Fe at 2.55 Å, 2 Pt at 2.68 Å and 5 Ta at 2.88 to 3.07 Å, where Sn had 2 Fe at 2.59 Å, 2 Pt at 2.69 Å and 5 Ta at 2.88 to 3.05 Å.", "This method can miss carriers that trap themselves on low-spin Co in its oxides, so it may miss one on Fe and Pt here, and a shallow level may in truth be deep. At a charge of −1 the extra electrons spread widely from each of the search's usual starting structures that settled in PBEsol, whose conduction band lies too low. So four distorted starting structures were relaxed again at a k-point where that band lies 0.17 eV higher. None gave a settled structure with those electrons localised in the gap. A DX centre isn't ruled out.", "With the Fermi level less than 0.40 eV above the valence-band top its energy is below zero, so it would form until it had pushed the Fermi level back.", "The remaining notes are on the crystal's structure and ground state.", "The crystal lies 9 meV per atom above another structure of this formula, one from our own calculations in space group R3m."], "on_the_method": {"known_error": "Twenty donors' levels were 0.15 eV from measured ones on average, but the seven deeper than 0.1 eV were 0.4 off and the worst 1.4; formation energies were 0.5 eV off for Schottky and Frenkel pairs, nearly all in halides, and a like calculation of neutral oxygen vacancies was 0.8 eV off."}}, "run_times": {"this_property": ["Our DFT code, r²SCAN single point (12 atoms, 75 k-points): 12 s on 4 vCPUs (AMD EPYC).", "Our DFT code, HSE06 single point with band energies (12 atoms, 75 k-points, bands at 3 k-points): 88 s on 16 vCPUs (AMD EPYC).", "Our DFT code, r²SCAN single point with band energies (12 atoms, 75 k-points, bands at 4 k-points): 9 s on 4 vCPUs (AMD EPYC).", "Our DFT code, r²SCAN DFPT Γ-point phonons, permittivity and Born charges with their ground state (12 atoms, 5×5×5 k-mesh, further k-points of its own for the field's response): 99 s on 16 vCPUs (AMD EPYC).", "pydefect, finite-size charge corrections, 9 runs: 2 s each on 4 vCPUs, summing to 18 s.", "Its runs, timed or not, include those on the perfect crystal, and any on an element, but not those behind its hull of competing phases."]}}